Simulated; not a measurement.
{"formula": "FeRh5Ga6", "space_group": "Immm", "property": "orbital make-up of the electronic states", "method": {"name": "r²SCAN, with Löwdin's projections of the states", "program": "our DFT code", "known_error": "In our tests on 61 crystals, our DFT code and VASP agreed within 0.05 eV on a centre and 1 point on a share nine times in ten, but another choice of orbitals often changes a share by 10 to 60% of itself, and typically moves a centre by 0.1 eV, or by 0.3 for an early metal's d and 0.7 for a metal's p."}, "notes": ["Our DFT code projects the states on free atoms' orbitals, made orthogonal by Löwdin's method, and our own script averages over energy, so counts and shares are approximate.", "A shell's centre is the mean energy of the middle 80% of its filled states, over all its element's atoms, and its marks are the means around their 10% and 90% points. Its count includes its share of the bonds, so a formally empty shell has one too.", "Energies are from the Fermi level, and states are counted down to −12 eV, or −17 for Ga 4s and Ga 4p. A shell may have gaps between its marks, so its centre is a mean and needn't be a level. Weight in a distant band can pull a mark far out, and the centre too.", "Densities of states are of both spins, and are converged to about 5%, except beside narrow peaks and in dips. Those at the Fermi level are averaged over about 0.1 eV, so beside a steep edge they take in its tail.", "The rest of the states lies in shells that aren't named, such as most elements' outer s, or in no orbital, as between the atoms. Most metals' empty p shells aren't projected on, so their neighbours' counts and shares take in part of that weight.", "The remaining notes are on the crystal's structure and ground state.", "r²SCAN puts the magnetic metals Cr, Fe and Co too low in energy beside many of their compounds, so one that has been made can seem unstable, most of all where that element is among its competing phases.", "r²SCAN can give a metal moments that are too large, or that the real one lacks, and can choose the wrong order."], "values": {"filled_shells": {"Fe 3d": {"electrons_per_atom": 7.0, "centre_eV": -1.72, "lower_mark_eV": -4.0, "upper_mark_eV": -0.5}, "Rh 4d": {"electrons_per_atom": 8.4, "centre_eV": -3.06, "lower_mark_eV": -5.6, "upper_mark_eV": -1.3}, "Ga 4s": {"electrons_per_atom": 1.0, "centre_eV": -8.04, "lower_mark_eV": -10.3, "upper_mark_eV": -4.7}, "Ga 4p": {"electrons_per_atom": 2.1, "centre_eV": -4.66, "lower_mark_eV": -8.8, "upper_mark_eV": -1.5}}, "states_at_the_fermi_level_per_eV_per_atom": 0.21, "mean_states_per_eV_per_atom_in_ranges_from_the_fermi_level": {"−1.5 to 0 eV": 0.53, "−0.3 to 0 eV": 0.23, "0 to 0.3 eV": 0.28, "0 to 1.5 eV": 0.39}, "shares_at_the_fermi_level_percent": {"Rh 4d": 44, "Ga 4p": 22, "Fe 3d": 22, "Ga 4s": 6, "the rest": 6}, "states_at_the_fermi_level_per_eV_per_atom_of_its_element": {"Fe 3d": 0.56, "Rh 4d": 0.23, "Ga 4s": 0.027, "Ga 4p": 0.097}}, "structure": {"cell": {"a": 4.231, "b": 5.936, "c": 12.719}, "sites": [["Fe", "2a", 0, 0, 0], ["Rh", "2d", 0.5, 0, 0.5], ["Rh", "4i", 0, 0, 0.3362], ["Rh", "4j", 0.5, 0, 0.1729], ["Ga", "4h", 0, 0.2619, 0.5], ["Ga", "8l", 0, 0.2443, 0.1629]], "relaxed_in": "r²SCAN", "starting_structure": "a calculated one from the Alexandria database"}, "ground_state": {"method": "r²SCAN", "program": "our DFT code", "energy_above_hull_meV_per_atom": 43, "magnetic_order": "antiferromagnetic"}, "notes_on_the_results": {"notes": ["Within 1.5 eV of the Fermi level the density of states, per eV and atom and averaged over about 0.1 eV, is highest (0.97) at the lower end of that range. Within 1.5 eV of the Fermi level it is lowest (0.21) at the Fermi level."]}, "run_times": {"this_property": ["Our DFT code, r²SCAN single point with density of states (24 atoms, 245 k-points, 1,152-point k-mesh for the density of states, spin-polarised): 2.2 min on 16 vCPUs (AMD EPYC)."]}}